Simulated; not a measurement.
{"formula": "Rb2U2HfSe6", "space_group": "C2/m", "property": "Bader charges", "method": {"name": "r²SCAN+rVV10, with Bader's analysis of the density", "program": "our DFT code", "known_error": "In our tests on over 100 crystals, our DFT code's and VASP's mean charges of an element differed by 0.01 e in the median, and by about 0.3 e at most, in perchlorates, where our DFT code's match a calculation with all the electrons."}, "notes": ["A Bader charge is not an oxidation state: in a salt it's usually smaller, and in an alloy it also counts how the atoms share the space.", "Our own script averages the atoms' charges, and gives any maximum of the density on a bond between two like atoms of a non-metal or metalloid to those atoms.", "The values leave out spin–orbit coupling.", "The remaining notes are on the crystal's structure and ground state.", "A partly filled 5f shell has several states in r²SCAN, and a calculation can end in one that is up to 0.1 eV per atom above the lowest, with another gap and another ranking of the magnetic orders.", "The ground state's moments on uranium are the spins alone, without the orbital moments that spin–orbit coupling brings. The real moments on uranium, and their order, may be quite different, or they may vanish.", "r²SCAN puts the filled 5f levels of uranium too high and the empty ones too low, so the real gap may be much wider than r²SCAN's.", "The ground state's band edges weren't searched for again with spin–orbit coupling, so its gap with that may be too wide. The ground state's two gaps alone don't show whether spin–orbit coupling has inverted the bands.", "With spin–orbit coupling a gap in r²SCAN+rVV10 is usually too narrow, unless the bands are inverted, so it needn't be nearer the real one than the gap without.", "r²SCAN+rVV10 can choose the wrong magnetic order, or give one to a crystal that really has none."], "structure": {"cell": {"a": 7.173, "b": 12.272, "c": 8.429, "beta": 107.01}, "sites": [["Rb", "4g", 0, 0.1723, 0], ["U", "4h", 0, 0.3334, 0.5], ["Hf", "2c", 0, 0, 0.5], ["Se", "4i", 0.2419, 0, 0.306], ["Se", "8j", 0.2242, 0.1548, 0.6955]], "relaxed_in": "r²SCAN+rVV10", "starting_structure": "a calculated one from the Alexandria database"}, "values": {"mean_charges_e": {"Rb": 0.81, "U": 1.84, "Hf": 2.07, "Se": -1.23}, "mean_basin_volumes_Å3": {"Rb": 29.2, "U": 22.2, "Hf": 13.8, "Se": 37.3}}, "ground_state": {"method": "r²SCAN+rVV10", "program": "our DFT code", "energy_above_hull_meV_per_atom": 17, "magnetic_order": "antiferromagnetic"}, "notes_on_the_results": {"notes": ["The basins leave out 4% of the cell, where the density is under 0.001 electrons per bohr³."]}, "run_times": {"this_property": ["Our DFT code, r²SCAN+rVV10 single point with Bader charges (22 atoms, 120 k-points, spin-polarised): 22 min on 32 vCPUs (Intel Xeon)."]}}